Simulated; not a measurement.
{"formula": "TiIrAs", "space_group": "F-43m", "property": "spin–orbit splittings at the band edges", "method": {"name": "r²SCAN with spin–orbit coupling", "program": "dft", "known_error": "In our tests on 11 semiconductors with no atom heavier than tellurium, r²SCAN's split-off energies were typically 5% under the measured ones (in Carrier and Wei, arXiv:cond-mat/0403409), while its gaps are usually too narrow, and its spin splittings have had only one test against measurement (Sakano et al., arXiv:1205.3005)."}, "notes": ["The bands, and so the gap, were made self-consistent with spin–orbit coupling, with no atom moved.", "The remaining notes are on the crystal's structure and ground state.", "The gap in r²SCAN is typically 20 to 30% too narrow, by our tests.", "With spin–orbit coupling a gap in r²SCAN is usually too narrow, so it needn't be nearer the real one than the gap without."], "values": {"r²SCAN_gap_without_the_coupling_eV": 1.13, "r²SCAN_gap_with_the_coupling_eV": 0.98, "valence_top_at": "Γ", "conduction_bottom_at": "Γ", "valence_split_off_energy_eV": 0.56, "valence_spin_splitting_meV": 0, "conduction_spin_splitting_meV": 0, "conduction_spin_splitting_coefficient_α_eV_Å": "under 0.05"}, "structure": {"cell": {"a": 5.901}, "sites": [["Ti", "4a", 0, 0, 0], ["Ir", "4c", 0.25, 0.25, 0.25], ["As", "4b", 0.5, 0.5, 0.5]], "relaxed_in": "r²SCAN", "starting_structure": "a calculated one from the Open Quantum Materials Database"}, "ground_state": {"method": "r²SCAN", "program": "dft", "energy_above_hull_meV_per_atom": 0, "magnetic_order": "none"}, "notes_on_the_results": {"notes": ["Without the coupling, the valence edge at Γ is a threefold level. With it, the edge there is fourfold, counting spins, and a twofold level lies 561 meV lower, which is the split-off energy.", "Without the coupling, the conduction edge isn't a threefold level that lies clear of the other bands, so it gets no split-off energy.", "Spins at the valence edge: the band's two branches lie within 1 meV of each other. At Γ the level is fourfold, or nearly, so no one linear coefficient describes it.", "Spins at the conduction edge: the band's two branches lie within 1 meV of each other. Near Γ they have no splitting that is linear in k, or one with a coefficient under 0.05 eV Å."]}, "run_times": {"this_property": ["r²SCAN+SOC single point with band energies (3 atoms, 6×6×6 k-mesh, with a search for the band edges over many further k-points): 11 s on 4 vCPUs (AMD EPYC)."]}}